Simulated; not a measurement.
{"formula": "La3NiGa3", "space_group": "C2/m", "property": "relaxed structure and formation energy", "method": {"name": "r²SCAN", "program": "dft", "known_error": "On alloys and other crystals with few anions or none in our tests, it missed measured formation enthalpies by 0.05 eV per atom and volumes by 1.5% on average. Its competing phases and elements may have used any of our builds. Put on one zero, their energies agreed within 0.13 meV per atom in nine of ten, but about one magnetic run in fifty ended in another state."}, "notes": ["The hull is built from a list of measured and predicted phases of these elements, in the same method. Most of those were relaxed by a learned potential and then loosely by DFT, which in a few left the potential's cell as it was.", "In our tests the cohesive energies of 22 transition metals missed by 0.4 eV per atom on average, and a compound carries its elements' errors in proportion.", "The states at the Fermi level are averaged over about 0.1 eV.", "A label such as La1 counts that element's sites, in the structure's order.", "The formation energy is relative to double hcp La, ferromagnetic fcc Ni and α-Ga.", "Our list of phases has no other structure of this formula, so none was compared."], "caution": "Some of these results are doubtful; see the notes after them.", "structure": {"cell": {"a": 11.412, "b": 4.383, "c": 14.587, "beta": 108.7}, "sites": [["La", "4i", 0.0262, 0, 0.3902], ["La", "4i", 0.1078, 0, 0.9174], ["La", "4i", 0.2393, 0, 0.2362], ["Ni", "4i", 0.2622, 0, 0.6086], ["Ga", "4i", 0.3247, 0, 0.4598], ["Ga", "4i", 0.4005, 0, 0.9255], ["Ga", "4i", 0.4577, 0, 0.7612]], "relaxed_in": "r²SCAN", "before_relaxation": {"source": "a guess, made by putting other elements into a known structure and scaling its cell", "space_group": "C2/m", "cell": {"a": 11.063, "b": 4.493, "c": 14.578, "beta": 108.83}, "sites": [["La", "4i", 0.0246, 0, 0.3787], ["La", "4i", 0.1062, 0, 0.9259], ["La", "4i", 0.2292, 0, 0.228], ["Ni", "4i", 0.2615, 0, 0.6141], ["Ga", "4i", 0.3683, 0, 0.4588], ["Ga", "4i", 0.3862, 0, 0.9247], ["Ga", "4i", 0.4866, 0, 0.7723]]}}, "values": {"formation_energy_eV_per_atom": -0.6, "energy_above_hull_meV_per_atom": 58, "cohesive_energy_eV_per_atom": 4.17, "band_gap_eV": 0.0, "states_at_fermi_level_per_eV_per_atom": 0.77, "unenhanced_sommerfeld_coefficient_mJ_per_K2_per_mol_of_atoms": 1.82, "density_g_per_cm3": 6.58, "volume_Å3_per_atom": 24.68, "magnetic_order": "none", "dimensions_of_bonding": 3, "is_polar": false, "nearest_neighbours_Å": {"Ni–Ga": 2.48, "Ga–Ga": 2.59, "La–Ga": 3.09}, "neighbours": {"La1": "7 Ga at 3.16 to 3.55 Å, 4 Ni (2 at 3.26, 1 at 3.30 and 1 at 3.45 Å) and 4 La (1 at 3.44, 1 at 3.80 and 2 at 3.98 Å)", "La2": "7 Ga at 3.19 to 3.30 Å and 6 La at 3.88 to 4.02 Å", "La3": "6 Ga at 3.09 to 3.45 Å, 2 Ni at 3.15 Å and 6 La at 3.80 to 3.98 Å", "Ni": "4 Ga (2 at 2.48, 1 at 2.49 and 1 at 2.60 Å) and 5 La (2 at 3.15, 2 at 3.26 and 1 at 3.30 Å)", "Ga1": "3 Ni (2 at 2.48 and 1 at 2.49 Å), 6 La at 3.09 to 3.55 Å and 2 Ga at 3.22 Å", "Ga2": "2 Ga at 2.59 and 2.68 Å (111° apart) and 7 La at 3.19 to 3.30 Å", "Ga3": "1 Ni at 2.60 Å, 1 Ga at 2.68 Å (Ni–Ga–Ga 112°) and 7 La at 3.15 to 3.45 Å"}, "shortest_distances_of_other_pairs_Å": {"Ni–Ni": 3.79}, "lowest_mixture_of_other_formulas": [{"formula": "LaGa", "space_group": "Cmcm", "share_of_atoms": 0.571, "formation_energy_eV_per_atom": -0.69, "structure_is_from": "the Materials Project"}, {"formula": "LaNiGa", "space_group": "P2_1/c", "share_of_atoms": 0.429, "formation_energy_eV_per_atom": -0.615, "structure_is_from": "the Materials Project"}], "energy_above_that_mixture_meV_per_atom": 58}, "notes_on_the_results": {"notes": ["DFT reaches this structure both by itself and after a learned potential has taken the relaxation's first steps. No distortion of lower symmetry was looked for, except any that an order of spins or orbitals brings, so the crystal may be unstable against one.", "The crystal's relaxation moved far from the starting structure.", "No lower state came from starting with parallel or opposed spins."]}, "run_times": {"relaxation_and_ground_state": ["The learned potential PET-OMat, first guess at the structure, which DFT may not use (14 atoms): 9 s on 4 vCPUs (AMD EPYC).", "r²SCAN single point, 3 runs (14 atoms): from 42 s (108 k-points, light settings) to 1.9 min (36 k-points, spin-polarised) on 4 vCPUs (Intel Xeon), summing to 4.1 min.", "r²SCAN single point, 10 runs: from 10 s (14 atoms, 288 k-points) to 1.8 min (14 atoms, 108 k-points, spin-polarised, light settings) on 16 vCPUs, summing to 7.9 min.", "r²SCAN relaxation, 2 runs (14 atoms): 27 s (120 k-points, 7 steps) and 41 s (54 k-points, 8 steps) on 16 vCPUs (Intel Xeon).", "r²SCAN single point with band energies (14 atoms, 144 k-points, bands at 232 k-points): 38 s on 16 vCPUs (Intel Xeon).", "Together these used 2.9 vCPU-hours."]}}